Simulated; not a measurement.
{"formula": "SiO2", "space_group": "I-42d", "property": "point defect", "of": {"defect": "F on O's site"}, "method": {"name": "r²SCAN supercell at one k-point, searched from several starting structures in PBEsol, corrected for its size, and set against HSE06's band edges", "program": "VASP 6.6.1, with our DFT code for the band edges and the permittivity, and pydefect 0.10.1 for the correction", "known_error": "Twenty donors' levels were 0.15 eV from measured ones on average, but the seven deeper than 0.1 eV were 0.4 off and the worst 1.4; formation energies were 0.5 eV off for Schottky and Frenkel pairs, nearly all in halides, and a like calculation of neutral oxygen vacancies was 0.8 eV off."}, "notes": ["Charges from +1 to −1 were calculated, in a supercell of 48 atoms whose images lie 9.9 Å apart. There, at one mean-value k-point, away from Γ, VASP relaxed nine defect structures with PBEsol, and then, with r²SCAN, the best at each charge that the defect held. A relaxation stops, often at its first step in the second functional, once it is predicted to gain under 4 meV more in the first or 8 meV in the second, and that gain is counted. One that runs out of steps may have up to 50 meV left. The size correction (after Kumagai and Oba) uses a static permittivity of 3.7 to 3.9 by axis.", "The remaining notes are on the crystal's structure and ground state.", "A real form can lie above another if it is made at high pressure or temperature. DFT can also misrank two forms, as r²SCAN puts rutile above anatase, and hcp Co above bcc.", "The gap in r²SCAN is typically 20 to 30% too narrow, by our tests."], "caution": "Some of these results are doubtful; see the notes after them.", "structure": {"cell": {"a": 4.951, "c": 7.315}, "sites": [["Si", "4a", 0, 0, 0], ["O", "8d", 0.0972, 0.25, 0.125]], "relaxed_in": "r²SCAN", "starting_structure": "a calculated one from the Materials Project"}, "values": {"host_band_gap_eV": 7.71, "stable_charges": [1, -1], "further_charges_may_be_stable": true, "transition_levels": [{"charges": "+1/-1", "above_valence_band_eV": 5.2, "below_conduction_band_eV": 2.51}], "formation_energy_with_fermi_level_at_valence_band_top_eV": {"+1": -2.76, "0": 2.44, "-1": 7.63}, "formation_energy_with_fermi_level_in_mid_gap_eV": 1.1, "growth_for_these_energies": {"favours_the_defect": "most", "chemical_potentials_from_elements_at_0_K_eV": {"F": -4.26, "O": -4.52}, "in_equilibrium_with": ["elemental Si", "solid Si₂O₃F₂ from our own calculations"]}, "capture_of_a_carrier": {"charge_before": -1, "captures": "hole", "zero_phonon_line_eV": 5.2, "relaxation_energy_eV": 3.05, "mean_phonon_energy_meV": null, "huang_rhys_factor": null, "classical_barrier_to_nonradiative_capture_eV": null, "emission_peak_if_radiative_eV": 2.15, "emission_width_at_300_K_eV": 1.08}}, "ground_state": {"method": "r²SCAN", "program": "our DFT code", "energy_above_hull_meV_per_atom": 6, "magnetic_order": "none"}, "notes_on_the_results": {"notes": ["Aligned by the mean electrostatic potential, HSE06's valence-band top lies 0.89 eV below r²SCAN's, and its conduction-band bottom 0.27 eV above r²SCAN's, whose gap is 6.55 eV with the supercell's settings. Unless it is said below, a deep level stays put while those edges move, so its depth changes by that edge's shift.", "The level (+1/−1) takes more than one electron at once, but there the charge 0 lies 0.00 eV higher, so near that a negative U isn't shown.", "At a charge of +1, it has 2 Si at 1.75 Å, where O had 2 Si at 1.61 Å. At a charge of −1, it has 1 Si at 1.74 Å, where O had 2 Si at 1.61 Å (of which 1 Si is now 2.68 Å away), and lies 1.8 Å off the site.", "At a charge of −1 the defect can capture a hole from the valence-band top, which frees 5.20 eV. The atoms then rearrange, by 13.3 amu^½ Å in mass-weighted distance, and give 3.05 eV to phonons, so the emission peaks at 2.15 eV. Of that relaxation, 0.43 eV is the correction for the cell's size, mostly for the ions' polarisation beyond it. The motion and its forces are only those within the cell. An atom moves by 1.5 Å or more, so that distance is too long if a like site lies nearer. By the forces that set off that motion, the phonons' mean energy is 55 meV, and so the Huang–Rhys factor is 56. That makes the band 0.96 eV wide at half its height in the cold, and 1.08 eV at 300 K. The two states' parabolas cross 0.38 eV up, which is the classical barrier to capture without light. Any error in HSE06's gap passes into these energies. This capture is at the level (0/−1), 5.20 eV above the valence-band top and 2.51 eV below the conduction-band bottom. That isn't among the levels above, since the state at a charge of 0 misses being stable by 0.00 eV where it comes nearest. In that state, with one unpaired electron and 55% of the atoms' spin on one Si, it has 1 Si at 1.58 Å, where O had 2 Si at 1.61 Å (of which 1 Si is now 2.79 Å away), and one Si atom has moved 1.2 Å away from the defect's site. One pair of parabolas doesn't describe so long a move, so the phonons' energy, the Huang–Rhys factor and the barrier can't be trusted. The hole is taken from its band's edge, though by this method it first traps itself in this crystal, by 0.85 eV, which would lower the zero-phonon line by as much. In our tests in GaN, this method's emission peaks were 0.15 to 0.9 eV too low.", "At a charge of 0 at least one starting structure didn't settle, or rearranged the whole cell, and is left out.", "F₂ and O₂ are taken as no richer than at 1000 K and 1 bar, and all else is at 0 K. With the Fermi level less than 2.76 eV above the valence-band top, or less than 0.07 eV below the conduction-band bottom, its energy is below zero, so it would form until it had pushed the Fermi level back.", "Only the nearest neighbours are listed, so longer bonds may be left out. HSE06 often makes so wide a gap too narrow, by a few tenths of an eV or, in the widest, by over 2 eV, so levels may lie further from one edge or both than is given, and one just inside the true gap may be missed. The edges' error also passes into the formation energies of charged states, and of those with a shallow or localised carrier.", "The remaining notes are on the crystal's structure and ground state.", "The crystal lies 6 meV per atom above another structure of this formula, a measured one (COD 9005017) in space group P3_221."]}, "run_times": {"this_property": ["Our DFT code, r²SCAN single point (6 atoms, 5×5×5 k-mesh): 5 s on 4 vCPUs (AMD EPYC).", "Our DFT code, HSE06 single point (6 atoms, 75 k-points): 6 s on 16 vCPUs (AMD EPYC).", "Our DFT code, r²SCAN single point with band energies (6 atoms, 6×6×6 k-mesh, bands at 4 k-points): 5 s on 4 vCPUs (AMD EPYC).", "Our DFT code, r²SCAN DFPT Γ-point phonons, permittivity and Born charges with their ground state (6 atoms, 5×5×5 k-mesh, further k-points of its own for the field's response): 15 s on 4 vCPUs (AMD EPYC).", "pydefect, finite-size charge corrections, 9 runs: 1 to 4 s each on 4 vCPUs, summing to 25 s.", "Its runs, timed or not, include those on the perfect crystal, and any on an element, but not those behind its hull of competing phases."]}}